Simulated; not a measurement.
{"formula": "Sr2IrZn6", "space_group": "P-3m1", "property": "orbital make-up of the electronic states", "method": {"name": "r²SCAN, with Löwdin's projections of the states", "program": "our DFT code", "known_error": "In our tests on 61 crystals, our DFT code and VASP agreed within 0.05 eV on a centre and 1 point on a share nine times in ten, but another choice of orbitals often changes a share by 10 to 60% of itself, and typically moves a centre by 0.1 eV, or by 0.3 for an early metal's d and 0.7 for a metal's p."}, "notes": ["Our DFT code projects the states on free atoms' orbitals, made orthogonal by Löwdin's method, and our own script averages over energy, so counts and shares are approximate.", "A shell's centre is the mean energy of the middle 80% of its filled states, over all its element's atoms, and its marks are the means around their 10% and 90% points. Its count includes its share of the bonds, so a formally empty shell has one too.", "In our tests against measurement (in arXiv:1505.05245 and arXiv:2007.11150), r²SCAN put the d states of Zn and Cd 1.6 to 3.2 eV too high.", "Energies are from the Fermi level, and states are counted down to −12 eV, or −17 for Zn 3d. A shell may have gaps between its marks, so its centre is a mean and needn't be a level. Weight in a distant band can pull a mark far out, and the centre too.", "Densities of states are of both spins, and are converged to about 5%, except beside narrow peaks and in dips. Those at the Fermi level are averaged over about 0.1 eV, so beside a steep edge they take in its tail.", "The empty d shell of Sr is projected on for the shares, and not for the counts.", "The d shell of Sr is wide enough to take in part of the neighbours' states, so its weight at the Fermi level can be too high.", "These states are calculated without spin–orbit coupling, which would split Ir 5d."], "caution": "Some of these results are doubtful; see the notes after them.", "values": {"filled_shells": {"Ir 5d": {"electrons_per_atom": 8.7, "centre_eV": -2.19, "lower_mark_eV": -3.9, "upper_mark_eV": -1.2}, "Zn 3d": {"electrons_per_atom": 10.0, "centre_eV": -7.41, "lower_mark_eV": -7.8, "upper_mark_eV": -7.0}}, "states_at_the_fermi_level_per_eV_per_atom": 0.4, "mean_states_per_eV_per_atom_in_ranges_from_the_fermi_level": {"−1.5 to 0 eV": 0.4, "−0.3 to 0 eV": 0.35, "0 to 0.3 eV": 0.44, "0 to 1.5 eV": 0.41}, "shares_at_the_fermi_level_percent": {"Sr 4d": 35, "Ir 5d": 12, "Zn 3d": 1, "the rest": 52}, "states_at_the_fermi_level_per_eV_per_atom_of_its_element": {"Sr 4d": 0.63, "Ir 5d": 0.44, "Zn 3d": 0.008}}, "structure": {"cell": {"a": 5.83, "c": 5.952}, "sites": [["Sr", "2d", "1/3", "2/3", 0.1465], ["Ir", "1a", 0, 0, 0], ["Zn", "6i", 0.1687, 0.8313, 0.6679]], "relaxed_in": "r²SCAN", "starting_structure": "a calculated one from the Alexandria database"}, "ground_state": {"method": "r²SCAN", "program": "our DFT code", "energy_above_hull_meV_per_atom": 71, "magnetic_order": "none"}, "notes_on_the_results": {"notes": ["Within 1.5 eV of the Fermi level the density of states, per eV and atom and averaged over about 0.1 eV, is highest (0.60) at +0.50 eV. Within 1.5 eV of the Fermi level it is lowest (0.29) at the upper end of that range.", "The rest of the states lies in shells that aren't named, such as most elements' outer s, or in no orbital, as between the atoms. At the Fermi level it is so large that the named shells are a poor description. Most metals' empty p shells aren't projected on, so their neighbours' counts and shares take in part of that weight."]}, "run_times": {"this_property": ["Our DFT code, r²SCAN single point with density of states, 2 runs (9 atoms, 294 k-points, 1,859-point k-mesh for the density of states): 11 to 16 s each on 16 vCPUs (AMD EPYC).", "Of these, the runs added for the analysis of the shells (methods run: r²SCAN) used 2.9 vCPU-minutes.", "Of these, the runs added for the analysis of the Fermi level (methods run: r²SCAN) used 4.3 vCPU-minutes.", "A calculation may also rest on runs that weren't added for it."]}}